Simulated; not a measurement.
{"formula": "BaF2", "space_group": "P6_3/mmc", "property": "Bader charges", "method": {"name": "r²SCAN, with Bader's analysis of the density", "program": "our DFT code", "known_error": "In our tests on over 100 crystals, our DFT code's and VASP's mean charges of an element differed by 0.01 e in the median, and by about 0.3 e at most, in perchlorates, where our DFT code's match a calculation with all the electrons."}, "notes": ["A Bader charge is not an oxidation state: in a salt it's usually smaller, and in an alloy it also counts how the atoms share the space.", "Our own script averages the atoms' charges, and gives any maximum of the density on a bond between two like atoms of a non-metal or metalloid to those atoms.", "The remaining notes are on the crystal's structure and ground state.", "A real form can lie above another if it is made at high pressure or temperature. DFT can also misrank two forms, as r²SCAN puts rutile above anatase, and hcp Co above bcc.", "The gap of a halide in r²SCAN is typically 25 to 35% too narrow, by our tests."], "structure": {"cell": {"a": 4.403, "c": 6.009}, "sites": [["Ba", "2c", "1/3", "2/3", 0.25], ["F", "2a", 0, 0, 0], ["F", "2d", "1/3", "2/3", 0.75]], "relaxed_in": "r²SCAN", "starting_structure": "a calculated one from the Materials Project"}, "values": {"mean_charges_e": {"Ba": 1.71, "F": -0.85}, "mean_basin_volumes_Å3": {"Ba": 22.6, "F": 13.9}}, "ground_state": {"method": "r²SCAN", "program": "our DFT code", "energy_above_hull_meV_per_atom": 95, "magnetic_order": "none"}, "notes_on_the_results": {"notes": ["The remaining notes are on the crystal's structure and ground state.", "The crystal lies 95 meV per atom above another structure of this formula, a measured one (COD 9009004) in space group Fm-3m."]}, "run_times": {"this_property": ["Our DFT code, r²SCAN single point with Bader charges (6 atoms, 486 k-points): 5 s on 4 vCPUs (AMD EPYC)."]}}